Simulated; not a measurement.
{"material": "amorphous SiO₂/largely crystalline HfO₂ with an oxide layer of 75% Sc and 25% Y", "family": "dipole layers between amorphous silica and largely crystalline hafnia", "design": {"dopant": "Y", "codopant": "Sc", "share": 75}, "added_cations_1e14_per_cm2": {"Sc": 5.44, "Y": 1.81}, "method": "Learned potentials made this structure. NEP89 quenched the two films, and PET-MAD relaxed them, and then, with every mass set to 25 u, melted the middle of the stack at 5000 K, held it at 3200 K for 4.5 ps, cooled it to 1400 K in 9 ps and then to 100 K, and relaxed it. r²SCAN at 500 eV (PAW, Γ point, dipole correction) then relaxed it for up to 12 steps, towards 0.12 eV/Å. Atoms tagged 0 stayed where the potentials put them, and those tagged 2 moved as one body. The undoped stacks' and crystalline oxides' values were calculated beforehand in the DFT code, with the same PAW files. A threshold shift is the vacuum step of a blank, which is the same stack with a layer of HfO₂, less this stack's.", "check_against_measurements": "This method missed its check: for six elements, differences between mean shifts were 0.32 V off, where 0.25 was allowed and predicting no change gives 0.44. That supports a large change's direction, and not its size. The other quantities are unchecked. Measured with Sc alone, in other stacks: −0.05 V for a whole film of its oxide, with fixed charge taken out (Adachi et al., ECS Transactions 11(4), 157, 2007). Measured with Y alone, in other stacks: −0.14 V for 0.1 nm of its oxide, and −0.22 V for 0.7 nm (Zheng et al., IEEE Transactions on Electron Devices, 2022).", "limits": "There is no silicon channel, gate metal or fixed charge, and the layer was put at the interface by hand. The potentials have no explicit long-range electrostatics. PET-MAD's energies favour large dipoles more than r²SCAN's do, so it probably exaggerates differences between layers. The slab's free faces can set its gap. The melt's height is fixed by an assumed volume for each oxide, which the added thickness mostly repeats.", "note": "This is one small glass. Its step scatters from glass to glass by 0.6 to 1.2 V, depending on the layer, so only the mean of many is a prediction. A state's shares are as the DFT code divides it among the atoms, and another division would give other shares.", "zero_of_the_shifts": "The blank only adds HfO₂ to HfO₂, which should shift nothing, yet its vacuum step lies 0.26 ± 0.05 V from that of the stack with no layer, for an unknown cause. So the zero of these shifts is unsure by about that much, and those from the blank were mostly more negative than the measured ones. This layer's mean shift is negative from the blank and positive from the stack with no layer, so the calculation doesn't show which way it moves a threshold.", "threshold_shift_of_all_cells_V": {"mean": -0.136, "standard_error": 0.066, "cells": 128, "mean_from_the_stack_with_no_layer": 0.129}, "r2SCAN": {"vacuum_step_hafnia_less_silica_eV": -1.45, "slab_gap_eV": 4.155, "highest_filled_state_shares": {"O": 0.94, "Si": 0.01, "Hf": 0.03, "Sc": 0.02, "Y": 0.0}, "lowest_empty_state_shares": {"O": 0.39, "Si": 0.0, "Hf": 0.61, "Sc": 0.0, "Y": 0.0}, "threshold_shift_V": -0.24, "largest_force_left_eV_per_angstrom": 0.053, "dopants": {"Sc": {"effective_coordination_number": 5.15, "oxygen_bond_angstrom": 2.088, "share_of_its_oxygens_on_Si": 0.3, "share_of_its_oxygens_on_Hf": 0.7}, "Y": {"effective_coordination_number": 5.0, "oxygen_bond_angstrom": 2.259, "share_of_its_oxygens_on_Si": 0.55, "share_of_its_oxygens_on_Hf": 0.55}}, "Si_O_Si_bridges": 43, "oxygens_on_one_Si": 10, "O_O_bonds": 0}, "structure_from_the_learned_potentials": {"cell_angstrom": [10.5, 10.5, 29.0], "elements": "O O O O O O O O O Si O O Si Si O Si Si Si O O O O O O O Si O O O O O Si O O O O O O O O O O Si Si Si O Si O O O Si O O O Si Si O O Si Si Si O Si O Si Si O O Si O Si Si O Hf O O O O O O O Hf Hf O O O Hf Hf O Hf O O O Hf Hf O Hf O O O Hf O O O O O O Hf O O O O Hf O O Hf O Hf Hf O O O O Hf O Hf O O O O O Hf O Hf Hf O Hf Hf O Hf O Hf O O O Sc O O Sc O Sc O O Sc O O O O Sc Y O Y O Sc", "tags": "10010001001010111010110111011000110111100011001000000010111011111011000022212112122111212112221111111212121121222111112212211211122222122122212211111111111111111111", "positions_angstrom": [[3.0, 2.519, 10.258], [7.977, 2.748, 6.985], [0.426, 9.484, 7.567], [3.049, 9.01, 13.387], [2.584, 2.646, 5.857], [4.185, 0.449, 6.318], [9.515, 9.741, 5.38], [1.577, 5.711, 9.958], [2.039, 4.202, 7.884], [7.746, 1.691, 8.18], [2.681, 6.781, 12.052], [6.371, 1.012, 7.724], [2.502, 1.158, 9.572], [0.568, 9.525, 5.941], [5.735, 4.575, 13.323], [5.325, 5.156, 9.825], [1.536, 5.737, 11.565], [9.56, 9.828, 8.355], [6.366, 10.233, 10.43], [1.297, 8.131, 5.443], [8.668, 6.268, 10.128], [3.776, 0.233, 9.844], [8.597, 4.931, 5.743], [10.407, 0.006, 12.422], [7.462, 2.07, 9.74], [2.282, 3.39, 13.466], [0.085, 3.268, 6.355], [9.079, 8.093, 12.185], [5.822, 6.228, 10.955], [8.351, 9.051, 7.599], [9.152, 0.88, 8.185], [5.559, 10.349, 6.976], [3.55, 2.523, 12.874], [7.892, 5.712, 12.467], [2.138, 6.81, 7.619], [1.621, 8.913, 11.156], [9.795, 9.497, 9.918], [5.462, 1.76, 11.645], [1.966, 4.331, 12.184], [9.245, 4.48, 8.327], [2.243, 1.184, 8.01], [7.773, 6.522, 7.694], [9.036, 6.589, 11.688], [2.762, 8.548, 14.975], [9.147, 3.828, 6.819], [1.614, 5.299, 5.56], [4.146, 2.697, 11.376], [8.038, 7.598, 5.358], [1.598, 0.23, 5.608], [6.657, 4.666, 8.954], [1.607, 3.85, 6.365], [4.051, 5.562, 8.877], [10.165, 6.702, 6.723], [6.602, 9.758, 5.837], [6.855, 1.206, 10.978], [1.216, 6.734, 6.284], [0.974, 2.559, 13.846], [5.709, 7.06, 13.532], [4.947, 9.635, 9.826], [2.69, 1.112, 6.44], [6.288, 5.951, 12.518], [1.196, 8.938, 15.401], [0.43, 10.0, 10.985], [4.281, 8.57, 10.891], [2.978, 8.368, 11.886], [8.066, 5.465, 8.875], [4.846, 4.008, 10.824], [7.825, 1.511, 12.249], [8.619, 6.443, 6.322], [5.19, 9.317, 8.208], [2.451, 5.576, 8.632], [8.099, 9.102, 5.988], [5.52, 3.897, 21.825], [4.05, 7.398, 23.212], [2.754, 2.151, 23.587], [2.976, 4.228, 14.673], [5.197, 9.148, 23.638], [1.276, 7.403, 17.947], [2.898, 6.917, 14.941], [8.049, 3.899, 21.635], [1.755, 4.22, 17.876], [6.636, 5.648, 22.116], [1.386, 2.151, 22.112], [8.559, 3.476, 14.353], [9.334, 5.651, 19.843], [6.368, 7.494, 17.999], [1.387, 9.15, 22.11], [0.091, 5.617, 18.266], [10.448, 2.148, 23.639], [5.896, 2.129, 18.033], [8.808, 6.867, 14.756], [2.755, 9.152, 23.585], [2.753, 5.654, 23.586], [4.05, 0.398, 23.215], [8.295, 3.835, 19.546], [6.714, 5.66, 15.986], [2.929, 4.124, 19.49], [9.41, 0.711, 17.635], [1.521, 5.67, 19.982], [4.587, 3.561, 18.58], [8.304, 0.244, 19.531], [2.8, 7.4, 21.628], [1.593, 9.167, 20.041], [5.195, 5.647, 23.638], [6.868, 2.124, 19.896], [8.004, 5.65, 23.592], [9.46, 2.041, 19.845], [7.923, 0.301, 16.223], [0.27, 3.9, 21.826], [9.392, 8.973, 19.058], [0.271, 7.4, 21.825], [10.448, 9.149, 23.638], [9.301, 7.399, 23.218], [8.836, 6.606, 17.58], [1.929, 2.19, 19.825], [5.673, 5.478, 18.028], [4.182, 5.575, 16.709], [0.244, 9.205, 17.484], [4.049, 3.897, 23.216], [8.05, 0.399, 21.633], [8.958, 0.545, 14.553], [8.006, 2.151, 23.593], [8.051, 7.398, 21.634], [8.782, 5.102, 15.546], [3.919, 8.944, 19.028], [6.637, 2.15, 22.118], [6.884, 0.268, 18.074], [9.157, 9.038, 16.24], [6.801, 5.613, 19.916], [2.8, 0.4, 21.629], [5.522, 0.4, 21.826], [9.302, 0.398, 23.216], [0.271, 0.399, 21.822], [1.385, 5.651, 22.112], [2.687, 7.456, 19.521], [5.196, 2.148, 23.642], [6.638, 9.149, 22.115], [2.809, 0.242, 19.409], [5.524, 7.398, 21.824], [9.3, 3.899, 23.219], [8.006, 9.152, 23.59], [7.979, 7.352, 19.451], [2.797, 3.9, 21.631], [10.447, 5.65, 23.64], [3.79, 9.148, 16.055], [9.737, 1.794, 13.287], [0.198, 5.364, 16.106], [0.015, 5.973, 12.034], [4.783, 5.812, 14.779], [4.026, 5.937, 19.345], [5.139, 9.425, 17.452], [1.117, 0.792, 10.28], [6.506, 1.862, 15.987], [7.542, 7.613, 16.192], [7.031, 3.89, 17.932], [6.59, 9.349, 15.897], [9.655, 3.794, 17.98], [7.058, 9.128, 20.084], [2.221, 5.354, 16.09], [6.609, 2.648, 13.854], [4.321, 0.84, 18.195], [9.829, 8.91, 14.027], [1.416, 0.305, 17.953], [0.275, 2.128, 18.364]]}, "structure_after_r2SCAN": {"cell_angstrom": [10.5, 10.5, 29.0], "elements": "O O O O O O O O O Si O O Si Si O Si Si Si O O O O O O O Si O O O O O Si O O O O O O O O O O Si Si Si O Si O O O Si O O O Si Si O O Si Si Si O Si O Si Si O O Si O Si Si O Hf O O O O O O O Hf Hf O O O Hf Hf O Hf O O O Hf Hf O Hf O O O Hf O O O O O O Hf O O O O Hf O O Hf O Hf Hf O O O O Hf O Hf O O O O O Hf O Hf Hf O Hf Hf O Hf O Hf O O O Sc O O Sc O Sc O O Sc O O O O Sc Y O Y O Sc", "tags": "10010001001010111010110111011000110111100011001000000010111011111011000022212112122111212112221111111212121121222111112212211211122222122122212211111111111111111111", "positions_angstrom": [[2.967, 2.514, 10.197], [7.977, 2.748, 6.985], [0.426, 9.484, 7.567], [2.993, 8.897, 13.314], [2.584, 2.646, 5.857], [4.185, 0.449, 6.318], [9.515, 9.741, 5.38], [1.53, 5.66, 9.938], [2.039, 4.202, 7.884], [7.746, 1.691, 8.18], [2.735, 6.661, 11.968], [6.371, 1.012, 7.724], [2.493, 1.125, 9.566], [0.568, 9.525, 5.941], [5.662, 4.4, 13.211], [5.321, 5.139, 9.816], [1.478, 5.72, 11.544], [9.56, 9.828, 8.355], [6.359, 10.178, 10.405], [1.297, 8.131, 5.443], [8.699, 6.264, 10.095], [3.774, 0.21, 9.865], [8.597, 4.931, 5.743], [10.414, -0.217, 12.401], [7.446, 2.055, 9.739], [2.17, 3.261, 13.377], [0.085, 3.268, 6.355], [8.646, 7.983, 12.189], [5.783, 6.173, 10.992], [8.351, 9.051, 7.599], [9.152, 0.88, 8.185], [5.559, 10.349, 6.976], [3.459, 2.462, 12.749], [7.886, 5.433, 12.326], [2.138, 6.81, 7.619], [1.632, 8.78, 11.043], [9.79, 9.441, 9.904], [5.448, 1.709, 11.609], [1.713, 4.28, 12.196], [9.245, 4.48, 8.327], [2.243, 1.184, 8.01], [7.773, 6.522, 7.694], [8.93, 6.519, 11.672], [2.651, 8.345, 14.858], [9.147, 3.828, 6.819], [1.614, 5.299, 5.56], [4.135, 2.646, 11.299], [8.038, 7.598, 5.358], [1.598, 0.23, 5.608], [6.657, 4.666, 8.954], [1.607, 3.85, 6.365], [4.051, 5.562, 8.877], [10.165, 6.702, 6.723], [6.602, 9.758, 5.837], [6.842, 1.141, 10.94], [1.216, 6.734, 6.284], [0.928, 2.345, 13.769], [5.808, 6.847, 13.622], [4.936, 9.601, 9.816], [2.69, 1.112, 6.44], [6.307, 5.778, 12.512], [1.074, 8.692, 15.278], [0.46, 9.897, 10.946], [4.288, 8.504, 10.847], [2.977, 8.261, 11.811], [8.066, 5.465, 8.875], [4.854, 3.93, 10.731], [7.81, 1.37, 12.212], [8.619, 6.443, 6.322], [5.19, 9.317, 8.208], [2.451, 5.576, 8.632], [8.099, 9.102, 5.988], [5.342, 3.525, 21.591], [3.872, 7.026, 22.978], [2.576, 1.779, 23.353], [2.902, 4.073, 14.579], [5.019, 8.776, 23.404], [1.156, 7.025, 17.703], [2.762, 6.723, 14.737], [7.872, 3.527, 21.401], [1.622, 3.904, 17.674], [6.458, 5.276, 21.882], [1.208, 1.779, 21.878], [8.488, 3.149, 14.328], [9.18, 5.277, 19.652], [6.224, 7.168, 17.78], [1.209, 8.778, 21.876], [-0.039, 5.263, 18.104], [10.27, 1.776, 23.405], [5.746, 1.784, 17.82], [8.673, 6.44, 14.625], [2.577, 8.78, 23.351], [2.576, 5.282, 23.352], [3.872, 0.026, 22.981], [8.141, 3.476, 19.326], [6.499, 5.265, 15.851], [2.79, 3.765, 19.261], [9.291, 0.307, 17.452], [1.365, 5.307, 19.766], [4.417, 3.236, 18.252], [8.168, -0.137, 19.319], [2.622, 7.028, 21.394], [1.416, 8.784, 19.793], [5.017, 5.275, 23.403], [6.698, 1.78, 19.681], [7.826, 5.278, 23.357], [9.304, 1.688, 19.621], [7.772, -0.075, 16.036], [0.092, 3.528, 21.592], [9.237, 8.581, 18.859], [0.093, 7.028, 21.59], [10.27, 8.777, 23.404], [9.123, 7.027, 22.984], [8.638, 6.182, 17.38], [1.766, 1.827, 19.601], [5.525, 5.133, 17.834], [3.996, 5.482, 16.596], [0.096, 8.87, 17.29], [3.871, 3.525, 22.982], [7.872, 0.027, 21.399], [8.899, 0.229, 14.449], [7.828, 1.779, 23.358], [7.874, 7.026, 21.399], [8.661, 4.75, 15.564], [3.787, 8.582, 18.886], [6.459, 1.778, 21.883], [6.757, -0.074, 17.873], [8.982, 8.648, 16.062], [6.64, 5.248, 19.686], [2.622, 0.028, 21.395], [5.344, 0.028, 21.591], [9.125, 0.026, 22.982], [0.093, 0.027, 21.587], [1.207, 5.279, 21.878], [2.557, 7.088, 19.297], [5.019, 1.776, 23.408], [6.46, 8.777, 21.881], [2.654, -0.129, 19.2], [5.346, 7.026, 21.59], [9.122, 3.527, 22.985], [7.828, 8.78, 23.356], [7.819, 6.995, 19.215], [2.619, 3.528, 21.397], [10.269, 5.278, 23.406], [3.646, 8.88, 15.986], [9.667, 1.569, 13.275], [0.088, 5.068, 15.954], [0.017, 6.229, 12.041], [4.628, 5.579, 14.666], [3.883, 5.55, 19.206], [5.056, 9.063, 17.347], [1.13, 0.721, 10.297], [6.375, 1.515, 15.804], [7.304, 7.247, 15.87], [6.906, 3.524, 17.71], [6.418, 9.024, 15.699], [9.514, 3.448, 17.745], [6.885, 8.771, 19.845], [2.068, 5.224, 15.96], [6.52, 2.458, 13.776], [4.205, 0.483, 18.075], [9.718, 8.637, 13.894], [1.287, -0.044, 17.735], [0.138, 1.767, 18.153]]}, "run_times": ["melt and quench of 2 cells with the learned potential PET-MAD, 64 runs (164 atoms): 3,015 to 5,520 s each on 4 vCPUs (AMD EPYC, Intel Xeon).", "r²SCAN relaxation, 128 runs (164 atoms): 101 to 997 s each on 16 vCPUs (AMD EPYC, Intel Xeon).", "HSE06 single point, 4 runs (164 atoms): 421 to 898 s each on 16 vCPUs (AMD EPYC, Intel Xeon)."]}